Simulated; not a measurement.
{"property": "core-level binding energies and their shifts (XPS)", "surface": "α-cristobalite SiO₂(101) with 4.9 single silanols per nm²", "species": "What this step leaves on the surface.", "step": "Next cycle's ligand exchange, on α-cristobalite SiO₂(101) with 4.9 single silanols per nm²: first HfCl₄ binds at O–H and loses Cl as HCl; then H₂O replaces the grafted group's Cl with OH, releasing HCl (three times); and in this step AlMe₃ monomer binds at the grafted group's O–H and loses Me as CH₄", "equation": "Hf–O–H* + AlMe₃ → Hf–O–AlMe₂* + CH₄", "notation": "A star marks what is bound to the surface. The atoms before a grafted atom count the surface's hydrogens that its ligands have taken, and it may be bonded to more. Me is methyl. AlMe₃ arrives as a monomer. Such compounds can form dimers or chains, and the energies leave out what it takes to part those.", "molecules": ["HfCl₄, hafnium tetrachloride", "H₂O, water", "AlMe₃, trimethylaluminium (TMA)", "CH₄, methane"], "structure_from": "r²SCAN+rVV10 in our DFT code relaxed it, after a search with a learned potential. Nothing here shows that the step occurs, and the product may have lower forms.", "series": ["Core levels after a step on α-cristobalite SiO₂(101) with 4.9 single silanols per nm²: first HfCl₄ binds at O–H and loses Cl as HCl; then H₂O replaces the grafted group's Cl with OH, releasing HCl (three times); and in this step MMe₃ binds at the grafted group's O–H and loses Me as CH₄, changing the central atom M", "Core levels after a step on α-cristobalite SiO₂(101) with 4.9 single silanols per nm², at a grafted M–OH: AlMe₃ monomer binds at O–H and loses Me as CH₄, changing the hydroxide or amide that is grafted beneath"], "slab": "The slab was cut from the bulk crystal, with two sheets of tetrahedra. Its lowest layers are held at the bulk's places, and their cut bonds are capped with H. Its top was annealed with the learned potential PET-MAD-S 1.6, and r²SCAN+rVV10 then chose among several forms. Here its cell has 67 O, 32 Si, 23 H, Hf, Al and 2 C in all, on 1.63 nm², which makes 0.61 of the added species per nm².", "definition": "A binding energy is the energy that takes one electron out of that atom's core shell, with the other electrons relaxed and the nuclei held, as in the main line of an X-ray photoelectron spectrum (XPS). It counts from the clean face's vacuum level, with the substrate's own lines held where they are on the clean face, as spectra are aligned in practice. A measured spectrum counts from the sample's Fermi level, and so lies several eV lower, so it's the distances between the lines here, the substrate's included, that compare with one. A shift is this line less the other, so that a positive one is a higher binding energy. Its initial-state part is the change in the depth of the shell's Kohn–Sham level without a hole, and its final-state part is the rest, which is negative where the hole is better screened. Satellites, multiplets and vibrations are left out.", "method": "Plane-wave PAW DFT in VASP 6.6.1, in r²SCAN, HSE06 and PBEsol, all on that one structure, with a cutoff of 450 eV, real-space projectors, Gaussian smearing of 0.05 eV, the Γ point, and the Coulomb kernel cut off across the vacuum. The PAW files are O, Si_GW, H, Hf_sv_GW, Al_GW and C. Each energy is the difference of two self-consistent total energies, with and without the hole (ΔSCF). The hole is spherical and has no spin, and the rest of the core is frozen. The runs have no spin. The electron leaves the slab. Our own classical correction turns the thin slab, with a hole in every cell, into a thick solid with one hole. It treats the hole as a charge in a layered dielectric (after Komsa and Pasquarello, Phys. Rev. Lett. 110, 095505, 2013), whose permittivity is the slab's own answer to a field in r²SCAN. With a hole the bands' fillings are held, with few or no empty bands, so VASP's warnings of too few bands and of their order are expected. The energy is minimised until a step gains under 3 meV, or for at most 16 steps (twice, if those still gain over 30), in PBEsol from the ground state's orbitals, and then in each other functional from the last one's. That aims at the state which grows out of the ground state, though where the hole pulls an empty level down, electrons can drift into it. Charges are Bader's, from critic2, and count the hole's own. They're only a rough guide to a shift, since a hole makes its atom's basin swell, and the border between two atoms of one element moves easily. So a species' gain of Bader electrons overstates what the hole draws from the slab, most of all where its atom is bonded to the surface. A bond here is a distance within about 0.4 Å of the sum of two covalent radii. For H that is 0.3 Å, so a line's fragment may be named without an H that bridges to the surface.", "scale": "The calculation gives only differences, so each functional is made to match one measured line of each element, which no shift depends on: Hf 4f7/2 at 14.2 eV from the Fermi level in hafnium (as given by the X-Ray Data Booklet), with HSE06 made to match r²SCAN on HfCl4 gas instead; Al 2p3/2 at 72.7 eV from the Fermi level in aluminium (as given by Preobrajenski et al., 2021), with HSE06 made to match r²SCAN on AlCl3 gas instead; O 1s at 539.9 eV in H2O gas (as given by Ozaki et al., 2016); C 1s at 290.84 eV in CH4 gas (as given by Wang and Chong, 2025); Si 2p3/2 at 107.1 eV in SiH4 gas (our estimate from the 107.3 eV that Ozaki et al., 2016 give for Si 2p, which we take for the doublet's centre). ", "known_errors": "Our lab check was on OH, water and small molecules on oxides, half of them on TiO₂. r²SCAN missed 14 measured shifts between two lines of one element in one sample by 0.30 eV on average, or 11% of their mean size (HSE06 by 0.31 eV and PBEsol by 0.29 eV), and by 1.1 at most, and had the right sign in 14 of the 14 of 0.2 eV or more. It missed 4 distances between lines of unlike elements by 0.34 eV on average, or 0.16% (HSE06 by 0.26 eV and PBEsol by 0.53 eV), and by 0.5 at most. That met our own marks. It had no case like this one, with such a species on this sort of substrate, so these values' errors may be larger. A transition metal's own line in a compound is less sure: r²SCAN missed 6 measured shifts of Ti, Cr, Fe and Co between gases by 0.45 eV on average, or 18% (HSE06 by 0.30 eV). The scale of Hf and Al is set in a metallic crystal, and carries over to other materials less well. On such scales r²SCAN's binding energies of gases were off from measurements by -0.1 to +0.1 eV for Sn, -1.2 to -0.3 eV for Ti, -1.1 to -0.3 eV for Cr, +0.3 to +0.4 eV for Fe and +0.2 to +0.9 eV for Co (at most 0.3%), and no other element was tested. A distance between such a line and another element's has that error too, and shifts between like compounds should be surer. On the molecules by which we chose the PAW files, r²SCAN's shifts differed on average from those of all-electron PySCF, whose whole core relaxes, by 0.04 eV for Hf (2%; 3 molecules; 0.25 eV in the final-state part alone), 0.15 eV for Al (6%; 6 molecules; 0.09 eV in the final-state part alone), 0.03 eV for O (2%; 8 molecules; 0.05 eV in the final-state part alone), 0.05 eV for C (1%; 10 molecules; 0.03 eV in the final-state part alone) and 0.18 eV for Si (7%; 6 molecules; 0.11 eV in the final-state part alone). In tests on a few insulators and semiconductors, a line moved by 0.03 eV on average and 0.16 at most with the holes twice as far apart, at the same coverage (21 holes, in PBEsol); by 0.03 eV on average and 0.10 at most with a thicker slab (9 holes, in PBEsol); by 0.01 eV on average and 0.08 at most with a finer k-mesh (15 holes, in PBEsol); by 0.03 eV on average and 0.13 at most with a cutoff of 600 eV and exact projectors (9 holes, in r²SCAN). Between our thin slabs of one compound, the distance of the substrate's own lines from each other varies by up to about 0.4 eV (0.7 in SrTiO₃). No shift of a surface species from a free molecule was checked against measurements, and such a one also has the error of the face's vacuum level. The lines are for this coverage, and include the field of the species in the other cells. In three PBEsol tests outside metals, a quarter of the coverage moved a line by 0.14 to 0.37 eV, or 14 to 27% of the species' change to the vacuum level. A line also depends on its structure: bonds 0.02 Å shorter moved one molecule's Hf 4f by 0.22 eV.", "doubts_on_the_structure": ["Each line's atom is described by its bonds in the structure that was used."], "substrate": {"about": "Its own lines are of a hole on one atom near the clean slab's middle, which is only 4 Å under its outermost atoms, moved by their initial-state shifts to the mean of that element's atoms there.", "binding_energy_eV": {"Si 2p3/2": {"r²SCAN": 108.64, "HSE06": 108.69, "PBEsol": 108.4}, "O 1s": {"r²SCAN": 537.97, "HSE06": 537.95, "PBEsol": 537.94}}, "electronic_permittivity_in_the_slab's_middle_in_r²SCAN": 2.2, "change_of_the_vacuum_level_from_the_clean_face's_in_r²SCAN_eV": -0.08}, "lines": [{"line": "Hf 4f7/2", "atom": "Hf1", "which_is": "Hf in C2H10AlHfO3, bonded to 3 O, and to 4 O of the surface", "atoms_like_it_with_itself": 1, "bond_lengths_ang": {"O": [1.95, 2.15, 2.28], "surface O": [1.97, 2.04, 2.42, 2.69]}, "height_over_the_clean_face's_outermost_heavy_atom_ang": 0.7, "binding_energy_eV": {"r²SCAN": 22.7, "HSE06": 22.72, "PBEsol": 22.28}, "shifts": [{"from": "free HfCl4's Hf bonded to 4 Cl", "eV": {"r²SCAN": -1.57, "HSE06": -1.55, "PBEsol": -1.6}, "initial-state_part_in_r²SCAN_eV": -1.23, "final-state_part_in_r²SCAN_eV": -0.34}], "in_r²SCAN": {"bader_charge_without_and_with_the_hole_e": [2.68, 2.85], "species'_gain_of_bader_electrons_with_the_hole": 0.46, "correction_for_the_hole's_images_already_included_eV": 2.13}}, {"line": "Al 2p3/2", "atom": "Al2", "which_is": "Al in C2H10AlHfO3, bonded to O and 2 C, and to O of the surface", "atoms_like_it_with_itself": 1, "bond_lengths_ang": {"O": [1.82], "C": [1.95, 1.98], "surface O": [1.82]}, "height_over_the_clean_face's_outermost_heavy_atom_ang": 1.8, "binding_energy_eV": {"r²SCAN": 78.71, "HSE06": 78.68, "PBEsol": 78.6}, "shifts": [{"from": "free AlMe3's Al bonded to 3 C", "eV": {"r²SCAN": -0.63, "HSE06": -0.62, "PBEsol": -0.72}, "initial-state_part_in_r²SCAN_eV": 0.07, "final-state_part_in_r²SCAN_eV": -0.7}], "in_r²SCAN": {"bader_charge_without_and_with_the_hole_e": [2.37, 2.6], "species'_gain_of_bader_electrons_with_the_hole": 0.16, "correction_for_the_hole's_images_already_included_eV": 2.24}}, {"line": "O 1s", "atom": "O3", "which_is": "O in C2H10AlHfO3, bonded to 2 H and Hf", "atoms_like_it_with_itself": 1, "bond_lengths_ang": {"H": [0.97, 0.97], "Hf": [2.28]}, "hydrogen_bonds": ["donated to O, 2.15 Å from the H"], "height_over_the_clean_face's_outermost_heavy_atom_ang": 0.8, "binding_energy_eV": {"r²SCAN": 540.08, "HSE06": 540.1, "PBEsol": 539.89}, "shifts": [{"from": "the substrate's own line", "eV": {"r²SCAN": 2.11, "HSE06": 2.15, "PBEsol": 1.95}, "initial-state_part_in_r²SCAN_eV": 1.42, "final-state_part_in_r²SCAN_eV": 0.69}, {"from": "free H2O's O bonded to 2 H", "eV": {"r²SCAN": 0.18, "HSE06": 0.2, "PBEsol": -0.01}, "initial-state_part_in_r²SCAN_eV": 2.01, "final-state_part_in_r²SCAN_eV": -1.83}], "in_r²SCAN": {"bader_charge_without_and_with_the_hole_e": [-1.32, -0.84], "species'_gain_of_bader_electrons_with_the_hole": 0.14, "correction_for_the_hole's_images_already_included_eV": 2.13}}, {"line": "C 1s", "atom": "C4", "which_is": "C in C2H10AlHfO3, bonded to 3 H and Al", "atoms_like_it_with_itself": 2, "bond_lengths_ang": {"H": [1.09, 1.1, 1.1], "Al": [1.95]}, "height_over_the_clean_face's_outermost_heavy_atom_ang": 2.3, "binding_energy_eV": {"r²SCAN": 288.59, "HSE06": 288.63, "PBEsol": 288.68}, "shifts": [{"from": "free AlMe3's C bonded to 3 H and Al", "eV": {"r²SCAN": -0.86, "HSE06": -0.85, "PBEsol": -0.87}, "initial-state_part_in_r²SCAN_eV": -0.25, "final-state_part_in_r²SCAN_eV": -0.61}], "in_r²SCAN": {"bader_charge_without_and_with_the_hole_e": [-0.75, -1.37], "species'_gain_of_bader_electrons_with_the_hole": 0.08, "range_of_the_like_atoms'_initial-state_shifts_from_this_one_eV": [0.0, 0.33], "correction_for_the_hole's_images_already_included_eV": 2.28}}, {"line": "O 1s", "atom": "O5", "which_is": "O in C2H10AlHfO3, bonded to H and Hf", "atoms_like_it_with_itself": 1, "bond_lengths_ang": {"H": [0.96], "Hf": [1.95]}, "height_over_the_clean_face's_outermost_heavy_atom_ang": 2.2, "binding_energy_eV": {"r²SCAN": 536.89, "HSE06": 536.89, "PBEsol": 536.93}, "shifts": [{"from": "the substrate's own line", "eV": {"r²SCAN": -1.08, "HSE06": -1.07, "PBEsol": -1.01}, "initial-state_part_in_r²SCAN_eV": -1.07, "final-state_part_in_r²SCAN_eV": -0.01}, {"from": "free H2O's O bonded to 2 H", "eV": {"r²SCAN": -3.01, "HSE06": -3.01, "PBEsol": -2.97}, "initial-state_part_in_r²SCAN_eV": -0.49, "final-state_part_in_r²SCAN_eV": -2.52}], "in_r²SCAN": {"bader_charge_without_and_with_the_hole_e": [-1.25, -0.75], "species'_gain_of_bader_electrons_with_the_hole": 0.19, "correction_for_the_hole's_images_already_included_eV": 2.22}}, {"line": "O 1s", "atom": "O6", "which_is": "O in C2H10AlHfO3, bonded to H, Al and Hf", "atoms_like_it_with_itself": 1, "bond_lengths_ang": {"H": [0.96], "Al": [1.82], "Hf": [2.15]}, "height_over_the_clean_face's_outermost_heavy_atom_ang": 2.3, "binding_energy_eV": {"r²SCAN": 537.98, "HSE06": 537.96, "PBEsol": 537.96}, "shifts": [{"from": "the substrate's own line", "eV": {"r²SCAN": 0.01, "HSE06": 0.01, "PBEsol": 0.02}, "initial-state_part_in_r²SCAN_eV": -0.23, "final-state_part_in_r²SCAN_eV": 0.24}, {"from": "free H2O's O bonded to 2 H", "eV": {"r²SCAN": -1.92, "HSE06": -1.94, "PBEsol": -1.94}, "initial-state_part_in_r²SCAN_eV": 0.35, "final-state_part_in_r²SCAN_eV": -2.27}], "in_r²SCAN": {"bader_charge_without_and_with_the_hole_e": [-1.42, -0.84], "species'_gain_of_bader_electrons_with_the_hole": 0.18, "correction_for_the_hole's_images_already_included_eV": 2.26}}, {"line": "O 1s", "atom": "O7", "which_is": "surface O bonded to Si, and to Al and Hf of the species", "atoms_like_it_with_itself": 1, "bond_lengths_ang": {"Si": [1.6], "species Al": [1.82], "species Hf": [2.42]}, "height_over_the_clean_face's_outermost_heavy_atom_ang": 0.1, "binding_energy_eV": {"r²SCAN": 537.2, "HSE06": 537.19, "PBEsol": 537.22}, "shifts": [{"from": "the substrate's own line", "eV": {"r²SCAN": -0.77, "HSE06": -0.76, "PBEsol": -0.73}, "initial-state_part_in_r²SCAN_eV": -0.45, "final-state_part_in_r²SCAN_eV": -0.32}], "in_r²SCAN": {"bader_charge_without_and_with_the_hole_e": [-1.6, -0.91], "correction_for_the_hole's_images_already_included_eV": 2.09}}, {"line": "O 1s", "atom": "O8", "which_is": "surface O bonded to 2 Si, and to Hf of the species", "atoms_like_it_with_itself": 1, "bond_lengths_ang": {"Si": [1.63, 1.65], "species Hf": [2.69]}, "height_over_the_clean_face's_outermost_heavy_atom_ang": -1.8, "binding_energy_eV": {"r²SCAN": 538.2, "HSE06": 538.19, "PBEsol": 538.16}, "shifts": [{"from": "the substrate's own line", "eV": {"r²SCAN": 0.23, "HSE06": 0.24, "PBEsol": 0.21}, "initial-state_part_in_r²SCAN_eV": 0.45, "final-state_part_in_r²SCAN_eV": -0.22}], "in_r²SCAN": {"bader_charge_without_and_with_the_hole_e": [-1.63, -0.93], "correction_for_the_hole's_images_already_included_eV": 1.97}}, {"line": "O 1s", "atom": "O9", "which_is": "surface O bonded to Si, and to Hf of the species", "atoms_like_it_with_itself": 2, "bond_lengths_ang": {"Si": [1.6], "species Hf": [2.04]}, "height_over_the_clean_face's_outermost_heavy_atom_ang": -0.2, "binding_energy_eV": {"r²SCAN": 536.65, "HSE06": 536.64, "PBEsol": 536.7}, "shifts": [{"from": "the substrate's own line", "eV": {"r²SCAN": -1.32, "HSE06": -1.31, "PBEsol": -1.24}, "initial-state_part_in_r²SCAN_eV": -0.84, "final-state_part_in_r²SCAN_eV": -0.48}], "in_r²SCAN": {"bader_charge_without_and_with_the_hole_e": [-1.49, -0.84], "correction_for_the_hole's_images_already_included_eV": 2.05}}], "agreement_of_the_functionals": {"shifts_whose_sign_they_agree_on": 10, "shifts_whose_sign_they_disagree_on": 0, "other_shifts_within_0.1_eV_of_zero_in_one_or_more": 2, "their_mean_span": "0.07 eV, or 7% of the shifts' mean size"}, "clean_face's_top_atoms'_binding_energies_in_r²SCAN_eV": ["O bonded to H and Si, 0.3 Å deep: 538.52", "O bonded to 2 Si, 1.3 Å deep: 538.13", "O bonded to 2 Si, 1.9 Å deep: 538.04", "O bonded to 2 Si, 2.9 Å deep: 537.98"], "structure": {"about": "In Å, with z along the outward normal. The atoms with lines are numbered, and the rest of the species and the slab's nearest atoms follow.", "cell_ang": [[12.857, 0.0, 0.0], [-2.052, 12.692, 0.0], [0.0, 0.0, 22.0]], "atoms": ["Hf1 0.00 0.00 0.00", "Al2 2.88 -1.06 1.15", "O3 1.40 1.78 0.18", "C4 3.47 -2.84 1.66", "O5 -1.25 -0.01 1.50", "O6 1.19 -0.64 1.67", "O7 2.16 -0.93 -0.53", "O8 1.16 0.29 -2.41", "O9 -1.07 1.53 -0.81", "H 2.34 1.70 0.44", "H 0.75 -0.63 2.52", "H 1.30 2.51 -0.45", "H -2.16 0.28 1.42", "C 4.06 0.50 1.46", "H 4.87 0.23 2.14", "H 3.58 1.36 1.94", "H 4.55 0.87 0.55", "H 4.38 -3.14 1.12", "H 3.73 -2.89 2.72", "H 2.71 -3.59 1.48", "Si 2.55 -0.49 -2.02", "Si -1.07 2.47 -2.11", "Si 0.07 0.26 -3.63", "O -0.80 -1.46 -1.06", "O 0.18 3.52 -1.99", "H 3.46 -4.61 -0.50", "O 0.88 0.47 -5.00", "O -0.91 1.52 -3.43", "O 3.79 0.55 -2.01", "O -0.70 -1.16 -3.65", "O 2.83 -1.68 -3.09", "O 2.60 -4.85 -0.88", "O -2.44 3.30 -2.34", "O 6.01 -4.45 -0.65", "H -3.80 1.54 -0.62", "O 2.68 3.75 -2.62", "Si 1.22 4.36 -2.93", "H 6.40 -5.31 -0.46", "Si -1.15 -2.18 -2.45", "Si 4.93 1.22 -2.95"]}, "run_times": ["the ground state of a slab in VASP, in PBEsol and then r²SCAN and then HSE06, with its answer to a field (126 atoms): 730 s on 16 vCPUs (AMD EPYC).", "a core hole of a slab in VASP, in PBEsol and then r²SCAN and then HSE06, 9 runs (126 atoms): 428 to 1,536 s each on 16 vCPUs (AMD EPYC, Intel Xeon)."]}